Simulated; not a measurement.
{"material": "amorphous Y₂O₃", "defect": "Zn in place of Y", "method": "These results are calculated by density functional theory, in the hybrid HSE06 unless a key names another functional. The film is modelled by 6 periodic cells, with no surface, which were chosen from 12 for a low energy and a wide gap. First the learned potential PET-MAD-S 1.6 quenched them from the melt at about 600 K/ps, with springs to keep hot anions from pairing. r²SCAN then aged each by keeping whichever of over 100 local disturbances lowered it, and r²SCAN+rVV10 relaxed it to zero stress. Plain r²SCAN then relaxed its atoms once more. Each site is a random Y atom of a cell. The film only relaxes about the defect, and isn't melted or annealed with it, so an impurity that was there during growth may be bonded otherwise. Our plane-wave PAW DFT code relaxed each charge at fixed volume and spin, first in r²SCAN (500 eV) from distorted starts and from the neighbouring charges' structures, and then in HSE06 (450 eV) from the best of those, at the k-point (¼, ¼, ¼), with Γ too for the band edges. Spin–orbit coupling and zero-point motion are left out. Charged cells have Kumagai and Oba's correction, and vertical levels that of Gake et al., both in our own code, with the film's dielectric constants from perturbation theory in r²SCAN, at Γ in one to three of its cells.", "known_error": "In our tests, mostly on vacancies, H and main-group guests in oxides and nitrides, a site's thermodynamic level in HSE06 moved by 0.05 eV in VASP at the same structures (root mean square), by 0.2 in a cell four times as large, and by 0.2 with 60% more starts, which moved a mean of six sites by 0.1. Most hardly moved, and a few by 1 eV or more. Those starts moved HSE06's vertical levels by 0.4 eV, and formation energies in both HSE06 and r²SCAN by 0.2, apart from two sites in Si₃N₄. Where we compared them, HSE06's gaps of such cells lay from about 1.5 eV under measured ones (SiO₂ and AlN) to about 1 over (Nb₂O₅), so whether a level near an edge is in a real film's gap isn't settled.", "check_against_measurements": "In HSE06, eleven vertical levels in amorphous oxides were 0.9 eV from measured absorption, photoemission and detrapping energies (root mean square), which misses our bar of 0.6, though an absorption also has the attraction that these leave out. The error in a change was 1.2 eV, against 2.1 for predicting none. HSE06's thermodynamic levels in two silicate glasses failed against redox potentials in melts: under 80% of pairs were in order, and changes were worse than predicting none. A melt compensates each charge and these cells don't, and the errors follow the defect's charge, by about 1 eV for each unit.", "definitions": "A level is the Fermi level at which two relaxed charges are equal in energy, whatever barrier lies between them. A vertical level keeps the atoms of its first charge, and has no attraction between electron and hole. Each method's edges are its own highest filled and lowest empty levels of the same cell with nothing added. They can be tail states, and they and the film's own traps can lie on the miscoordinated atoms that a fast quench leaves. U is the level at which a charge gains an electron less that at which it loses one. It is given only at sites where every carrier is on or beside the defect, and the spin on the Zn changes in both steps with no bond between anions made or broken, so its mean needn't be the difference of the mean levels. A carrier counts as spread if under about half of it lies in a sphere of 15 atoms' volume. So small a cell can't hold a shallow, hydrogen-like state. A state with no unpaired electron is spin-restricted. Each method has its own state of each charge, which is the lowest that it found, except that one with a spread carrier has to be 0.7 eV lower to count, and one with a carrier trapped elsewhere 0.5 eV. Charges that weren't tried can be lower, as the film itself can trap further carriers. A bond is any contact within 0.45 Å of the covalent radii's sum that no third atom bridges at over 80°. Formation energies have the Fermi level at the method's own valence edge, and exchange atoms with hcp Zn and hcp Y. They leave out what the glass itself gained, where undoing the defect shows a gain. If the Zn held all the change, its formal valence would be the charge plus 3. An atom's spin or share is that in its Voronoi cell.", "charges_tried": ["0", "−1"], "site": "3 of 6", "place_angstrom": [6.3, 8.26, 10.08], "bonds_of_the_Y_that_was_there_in_r2scan": "O at 2.17, O at 2.25, O at 2.25, O at 2.31, O at 2.33, O at 2.53 Å", "the_host_cells_atoms_by_number_of_bonds_in_r2scan": {"O": {"3": 8, "4": 50, "5": 5}, "Y": {"5": 8, "6": 29, "7": 5}}, "structure_before_relaxing_made_from_the_r2scan_host": {"lattice_angstrom": [[11.461, 0.265, 0.094], [0.265, 11.883, 0.125], [0.094, 0.125, 11.383]], "positions_angstrom": {"O1": [6.71, 1.31, 3.44], "O2": [4.58, 6.41, 10.09], "O3": [4.72, 5.18, 1.33], "O4": [3.62, 2.58, 8.12], "O5": [1.41, 2.02, 0.9], "O6": [9.84, 6.15, 3.15], "O7": [6.94, 0.76, 10.71], "O8": [3.59, 11.79, 5.67], "O9": [6.37, 10.37, 5.08], "O10": [2.15, 11.18, 8.25], "O11": [0.48, 10.54, 5.51], "O12": [2.15, 4.86, 11.24], "O13": [4.15, 1.92, 2.2], "O14": [1.6, 4.61, 2.91], "O15": [4.21, 11.12, 2.87], "O16": [2.88, 2.6, 5.21], "O17": [5.67, 2.54, 5.7], "O18": [8.7, 9.06, 3.64], "O19": [7.42, 6.36, 9.62], "O20": [11.04, 9.71, 8.73], "O21": [11.28, 8.02, 6.42], "O22": [7.31, 3.06, 0.83], "O23": [10.63, 5.05, 0.71], "O24": [3.86, 7.91, 2.62], "O25": [1.41, 9.98, 10.68], "O26": [9.98, 2.4, 0.68], "O27": [8.78, 3.75, 6.61], "O28": [8.49, 0.6, 5.7], "O29": [8.32, 6.71, 6.5], "O30": [1.1, 4.23, 8.65], "O31": [-0.27, 1.74, 9.38], "O32": [0.36, 8.18, 3.08], "O33": [2.91, 9.12, 5.62], "O34": [4.68, 5.31, 4.42], "O35": [1.42, 7.47, 0.61], "O36": [7.16, 11.08, 1.8], "O37": [1.02, 0.93, 3.74], "O38": [6.87, 3.22, 9.31], "O39": [7.2, 8.75, 0.53], "O40": [5.21, 5.1, 7.82], "O41": [10.17, 2.69, 3.69], "O42": [10.24, 11.42, 3.48], "O43": [10.7, 6.84, 9.01], "O44": [4.76, 9.11, 8.6], "O45": [5.89, 11.78, 7.91], "O46": [9.0, 0.25, 9.08], "O47": [8.81, 9.64, 6.3], "O48": [10.35, 11.24, 0.39], "O49": [10.15, 7.96, 0.41], "O50": [6.57, 7.58, 3.22], "O51": [7.8, 4.4, 3.88], "O52": [0.31, 1.78, 6.39], "O53": [4.58, 9.03, 11.45], "O54": [4.51, 3.21, 10.85], "O55": [9.44, 4.22, 9.52], "O56": [1.48, 11.01, 1.97], "O57": [2.05, 7.65, 8.48], "O58": [11.37, 4.82, 5.98], "O59": [4.24, 12.1, 10.81], "O60": [2.87, 5.96, 6.44], "O61": [7.75, 5.72, 1.06], "O62": [5.25, 7.91, 6.1], "O63": [7.92, 9.5, 9.15], "Y64": [11.04, 1.03, 2.0], "Y65": [9.46, 8.31, 7.87], "Y66": [5.46, 9.4, 2.04], "Y67": [8.03, 11.24, 3.84], "Y68": [7.23, 8.31, 5.23], "Y69": [8.01, 11.31, 7.62], "Y70": [7.66, 2.53, 5.04], "Y71": [4.81, 10.2, 6.58], "Y72": [10.77, 3.45, 7.81], "Y73": [10.59, 9.27, 4.7], "Y74": [9.08, 3.98, 2.0], "Y75": [9.42, 5.37, 5.15], "Y76": [1.3, 9.39, 7.14], "Y77": [3.5, 6.97, 0.63], "Y78": [10.61, 0.78, 5.13], "Y79": [6.14, 5.49, 2.93], "Y80": [0.55, 7.94, 10.06], "Y81": [7.42, 4.87, 7.98], "Y82": [0.34, 3.37, 10.84], "Y83": [11.73, 9.68, 1.36], "Y84": [3.05, 3.69, 1.46], "Y85": [4.22, 4.07, 6.13], "Y86": [2.85, 0.4, 1.17], "Y87": [11.43, 11.69, 9.73], "Y88": [4.18, 7.09, 7.9], "Y89": [8.35, 10.78, 11.15], "Y90": [3.31, 4.37, 9.44], "Y91": [0.86, 6.01, 7.26], "Y92": [8.53, 7.68, 1.98], "Y93": [6.23, 4.71, 11.03], "Y94": [2.33, 1.22, 7.0], "Y95": [0.31, 6.13, 2.0], "Y96": [3.45, 10.3, 9.93], "Y97": [6.14, 1.29, 1.32], "Y98": [5.28, 1.55, 9.31], "Y99": [0.92, 3.1, 4.39], "Y100": [3.65, 7.23, 4.65], "Y101": [4.55, 1.22, 4.29], "Y102": [9.39, 6.13, 10.63], "Y103": [8.68, 2.21, 10.31], "Y104": [2.3, 10.75, 4.1], "Zn105": [6.3, 8.26, 10.08]}}, "gap_in_hse06_ev": 5.29, "gap_in_r2scan_ev": 4.3, "levels": [{"charges": "0/−1", "above_valence_edge_in_hse06_ev": 0.95, "below_conduction_edge_in_hse06_ev": 4.34, "above_valence_edge_in_r2scan_ev": 0.21, "notes_on_hse06": ["Here the spin changes on the atoms beside the Zn, and hardly on the Zn itself."]}], "vertical_levels": [{"from_charge": "0", "to_charge": "−1", "above_valence_edge_in_hse06_ev": 2.86, "below_conduction_edge_in_hse06_ev": 2.43}], "states_in_hse06": [{"charge": "0", "unpaired_electrons": 1, "carriers": "on or beside the defect", "lowest_of_the_charges_tried_at_fermi_levels": "below 0.95 eV", "formation_energy_in_r2scan_ev": 7.59, "bonds_of_the_added_Zn": "O at 1.94, O at 1.97, O at 1.99 Å", "atoms_with_most_spin": [{"atom": "O39", "spin": 0.49, "from_the_added_atom_angstrom": 2.5, "bonds": "Y at 2.25, Y at 2.31, Y at 2.36 Å"}, {"atom": "O36", "spin": 0.47, "from_the_added_atom_angstrom": 4.4, "bonds": "Y at 2.33, Y at 2.42, Y at 2.46, Y at 2.49 Å"}], "other_minima": [{"uncorrected_energy_over_this_in_hse06_ev": -0.1, "unpaired_electrons": 1, "carriers": "some trapped elsewhere in the film"}, {"uncorrected_energy_over_this_in_hse06_ev": 0.22, "unpaired_electrons": 1}], "unpaired_electrons_tried_in_either_method": [1], "starts": {"HSE06": 4, "r²SCAN": 11}, "largest_force_ev_per_angstrom": 0.025, "relaxed_positions_of_atoms_that_moved_over_0.15_angstrom": {"O2": [4.35, 6.02, 10.05], "O9": [6.47, 10.42, 5.31], "O10": [2.66, 10.99, 8.04], "O12": [2.05, 4.73, 11.33], "O19": [7.36, 6.51, 9.61], "O24": [3.95, 7.62, 2.64], "O36": [7.11, 10.9, 1.8], "O39": [7.2, 8.96, 0.62], "O40": [5.45, 5.14, 7.63], "O44": [5.03, 8.97, 8.71], "O53": [4.42, 8.94, 11.55], "O63": [8.09, 9.52, 9.12], "Y66": [5.33, 9.28, 2.02], "Y88": [4.34, 6.98, 8.02], "Y90": [3.18, 4.22, 9.53], "Y96": [3.61, 10.19, 9.95], "Zn105": [6.64, 8.36, 9.67]}}, {"charge": "−1", "unpaired_electrons": 0, "lowest_of_the_charges_tried_at_fermi_levels": "above 0.95 eV", "formation_energy_in_r2scan_ev": 7.8, "correction_included_in_hse06_ev": 0.23, "bonds_of_the_added_Zn": "O at 2.00, O at 2.02, O at 2.07, O at 2.08 Å", "unpaired_electrons_tried_in_either_method": [0], "starts": {"HSE06": 2, "r²SCAN": 8}, "largest_force_ev_per_angstrom": 0.036, "relaxed_positions_of_atoms_that_moved_over_0.15_angstrom": {"O2": [4.34, 6.07, 10.08], "O9": [6.46, 10.43, 5.28], "O10": [2.65, 10.99, 8.02], "O12": [2.02, 4.7, 11.3], "O24": [4.01, 7.65, 2.66], "O40": [5.42, 5.14, 7.67], "O44": [5.05, 8.98, 8.77], "O48": [10.25, 11.11, 0.36], "O53": [4.34, 9.03, 11.6], "O63": [8.09, 9.54, 9.09], "Y87": [11.27, 11.68, 9.8], "Y88": [4.37, 7.03, 8.05], "Y90": [3.17, 4.27, 9.52], "Y96": [3.58, 10.19, 9.93], "Zn105": [6.68, 8.37, 9.9]}}]}